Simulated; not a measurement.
{"formula": "Si", "space_group": "Imma", "property": "band gap", "method": {"name": "HSE06, without phonons or spin–orbit coupling, but for the values that name the coupling", "program": "dft", "known_error": "In our tests on 150 semiconductors to which it gave 1 to 4 eV, HSE06 missed the measured gap by 0.3 eV on average, and was up to about 1 eV too narrow in ionic ones."}, "notes": ["HSE06's band edges were sought on its k-mesh, at points where the ground state's bands lie at or near their edges, and where its own levels pointed to a narrower gap. So a place that symmetry doesn't fix is usually taken from those bands, and is only rough.", "Coordinates of k are in the reciprocal axes of the conventional cell."], "caution": "The crystal's structure or ground state is in some doubt; see the notes after the results.", "values": {"band_gap_eV": 1.44, "gap_type": "indirect", "valence_top_at": "Γ", "conduction_bottom_at": "near k = (0.5, 0.2, 0.5)", "least_direct_gap_eV": 1.52, "least_direct_gap_at": "near k = (0, 0.4, 1)", "band_gap_with_spin_orbit_eV": 1.44}, "measured": ["Measured on Si (diamond structure, Fd-3m): band gap 1.12 eV.", "Measured on Si (cubic, Fd-3m): band gap 1.12 eV (298 K).", "Measured on Si (diamond cubic, Fd-3m): band gap 1.17 eV (0 K, literature experimental gap versus temperature).", "Measured on Si (phase not stated): smallest direct gap 3.4 eV (4 K).", "Measured on Si (Fd-3m): smallest direct gap 3.4 eV (298 K, at Γ).", "Measured on Si (Fd-3m): smallest direct gap 3.34 eV (at zone centre)."], "structure": {"cell": {"a": 3.851, "b": 7.359, "c": 17.584}, "sites": [["Si", "4e", 0, 0.25, 0.2093], ["Si", "4e", 0, 0.25, 0.7861], ["Si", "8h", 0, 0.0094, 0.8695], ["Si", "8h", 0, 0.0802, 0.5583]], "relaxed_in": "r²SCAN", "starting_structure": "a calculated one from the Open Quantum Materials Database"}, "ground_state": {"method": "r²SCAN", "program": "dft", "energy_above_hull_meV_per_atom": 78, "band_gap_eV": 1.06, "magnetic_order": "none"}, "notes_on_the_results": {"notes": ["Spin–orbit coupling doesn't change the gap in r²SCAN on this structure, and so is taken not to change HSE06's.", "The remaining notes are on the crystal's structure and ground state.", "Another structure of this formula, a measured one (COD 4104917) in space group Fd-3m, lies 78 meV per atom below the crystal."]}, "run_times": {"this_property": ["HSE06 single point with band energies (12 atoms, 80 k-points, bands at 8 k-points): 16 s on 16 vCPUs (Intel Xeon).", "r²SCAN+SOC single point with band energies (12 atoms, 40 k-points, with a search for the band edges over many further k-points): 6 s on 16 vCPUs (AMD EPYC).", "Together these used 5.9 vCPU-minutes.", "Of these, the runs added for a study of the band edges with spin–orbit coupling (methods run: r²SCAN+SOC) used 96 vCPU-seconds.", "A calculation may also rest on runs that weren't added for it."]}}